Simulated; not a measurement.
{"formula": "Rb2CrNp2S6", "space_group": "C2/m", "property": "relaxed structure and formation energy", "method": {"name": "r²SCAN+rVV10", "program": "dft", "known_error": "On compounds of Pa to Cm in our tests, with or without rVV10, it missed over 50 measured formation enthalpies by 0.07 to 0.08 eV per atom and 147 volumes by 2.2% on average."}, "notes": ["A learned potential took the relaxation's first steps, and DFT finished it. No distortion of lower symmetry was looked for, except any that an order of spins or orbitals brings, so the crystal may be unstable against one.", "The values with spin–orbit coupling rest on a further run, with no atom moved and the spins started along c. All the others leave it out. With Pa to Cm we haven't tested the coupling's effect on the formation energy against measurement, and it can differ much between functionals and between programs.", "The hull is built from a list of measured and predicted phases of these elements, in the same method. Most of those were relaxed by a learned potential and then loosely by DFT, which in a few left the potential's cell as it was.", "In our tests the cohesive energies of 22 transition metals missed by 0.4 eV per atom on average, and a compound carries its elements' errors in proportion.", "In our tests the cohesive energies of Th to Cm missed by up to 1 eV per atom.", "The states at the Fermi level are averaged over about 0.1 eV.", "A label such as S1 counts that element's sites, in the structure's order.", "The formation energy is relative to bcc Rb, antiferromagnetic bcc Cr, α-Np and orthorhombic S₈.", "Our list of phases has no other structure of this formula, so none was compared.", "A partly filled 5f shell has several states in r²SCAN, and a calculation can end in one that is up to 0.1 eV per atom above the lowest, with another gap and another ranking of the magnetic orders.", "The moments on neptunium are the spins alone, without the orbital moment, which opposes the spin and is usually as large or larger. The real moments on neptunium, and their order, may be quite different, or they may vanish.", "Neptunium has no stable isotope, so this crystal is radioactive.", "r²SCAN puts the filled 5f levels of neptunium too high and the empty ones too low, which can close a gap, and then makes its magnetic order unreliable.", "Without a U, r²SCAN+rVV10 can turn an insulating sulfide or selenide with moments into a metal, as r²SCAN did GaV₄S₈ in our tests, though most such metals had no gap in HSE06 either.", "r²SCAN+rVV10 can give a metal moments that are too large, or that the real one lacks, and can choose the wrong order."], "caution": "Some of these results are doubtful; see the notes after them.", "values": {"formation_energy_eV_per_atom": -1.627, "energy_above_hull_meV_per_atom": 64, "cohesive_energy_eV_per_atom": 4.69, "band_gap_eV": 0.0, "states_at_fermi_level_per_eV_per_atom": 0.29, "unenhanced_sommerfeld_coefficient_mJ_per_K2_per_mol_of_atoms": 0.69, "density_g_per_cm3": 4.86, "volume_Å3_per_atom": 27.65, "magnetic_order": "ferromagnetic", "kind_of_order_is_decided_in_this_method": false, "net_moment_μB_per_formula_unit": 10.0, "formation_energy_with_spin_orbit_eV_per_atom": -1.612, "band_gap_with_spin_orbit_eV": 0.0, "states_at_fermi_level_with_spin_orbit_per_eV_per_atom": 0.31, "dimensions_of_bonding": 3, "is_polar": false, "nearest_neighbours_Å": {"Cr–S": 2.49, "Np–S": 2.73, "Rb–S": 3.28}, "neighbours": {"Rb": "6 S (2 at 3.28, 2 at 3.31 and 2 at 3.39 Å)", "Cr": "6 S (2 at 2.49 and 4 at 2.51 Å) [CrS₆ octahedron]", "Np": "6 S (2 at 2.73, 2 at 2.74 and 2 at 2.75 Å) [NpS₆ octahedron, angles 79 to 96°]", "S1": "1 Cr at 2.49 Å, 2 Np at 2.75 Å and 2 Rb at 3.28 Å", "S2": "1 Cr at 2.51 Å, 2 Np at 2.73 and 2.74 Å and 2 Rb at 3.31 and 3.39 Å"}, "shortest_distances_of_other_pairs_Å": {"Cr–Np": 3.83, "Rb–Rb": 3.86, "Np–Np": 3.87}, "lowest_mixture_of_other_formulas": [{"formula": "Rb2NpS3", "space_group": "C2/m", "share_of_atoms": 0.364, "formation_energy_eV_per_atom": -1.73, "structure_is_from": "Alexandria"}, {"formula": "RbCr3S5", "space_group": "C2/m", "share_of_atoms": 0.273, "formation_energy_eV_per_atom": -1.196, "structure_is_from": "the Materials Project"}, {"formula": "Np3S5", "space_group": "Pnma", "share_of_atoms": 0.242, "formation_energy_eV_per_atom": -2.07, "structure_is_from": "the Materials Project"}, {"formula": "RbNpS2", "space_group": "R-3m", "share_of_atoms": 0.121, "formation_energy_eV_per_atom": -1.922, "structure_is_from": "Alexandria"}], "energy_above_that_mixture_meV_per_atom": 64}, "structure": {"cell": {"a": 6.82, "b": 11.531, "c": 8.066, "beta": 106.48}, "sites": [["Rb", "4g", 0, 0.1717, 0], ["Cr", "2c", 0, 0, 0.5], ["Np", "4h", 0, 0.3321, 0.5], ["S", "4i", 0.2395, 0, 0.318], ["S", "8j", 0.2191, 0.1532, 0.6841]], "relaxed_in": "r²SCAN+rVV10", "before_relaxation": {"source": "a calculated one from the Alexandria database", "space_group": "C2/m", "cell": {"a": 6.764, "b": 11.588, "c": 8.163, "beta": 106.06}, "sites": [["Rb", "4g", 0, 0.1685, 0], ["Cr", "2c", 0, 0, 0.5], ["Np", "4h", 0, 0.3334, 0.5], ["S", "4i", 0.2491, 0, 0.3215], ["S", "8j", 0.2187, 0.1573, 0.6804]]}}, "notes_on_the_results": {"notes": ["Through its 6 S, Cr shares edges with 6 Np. Through its 6 S, Np shares edges with 3 Cr and 3 Np. That count leaves out Rb.", "The magnetic order is undecided, since the runs disagree on how the lowest states rank.", "The magnetic order is in doubt, since the runs that ranked the orders may have filled the orbitals differently."]}, "run_times": {"relaxation_and_ground_state": ["The learned potential PET-OMat, first guess at the structure, which DFT may not use (11 atoms): 7 s on 4 vCPUs (AMD EPYC).", "r²SCAN+rVV10 single point (11 atoms, 30 k-points, spin-polarised): 2.6 min on 4 vCPUs (Intel Xeon).", "r²SCAN+rVV10 single point, 15 runs (spin-polarised): from 30 s (11 atoms, 180 k-points, light settings) to 4.5 min (11 atoms, 192 k-points, light settings) on 16 vCPUs, summing to 25 min.", "r²SCAN+rVV10 single point, 2 runs (22 atoms, 144 k-points, spin-polarised): 3.3 to 3.4 min each on 32 vCPUs (Intel Xeon).", "r²SCAN+rVV10 relaxation, 3 runs (spin-polarised): from 2.1 min (22 atoms, 80 k-points, 4 steps) to 14 min (11 atoms, 180 k-points, 10 steps) on 16 vCPUs, summing to 23 min.", "r²SCAN+rVV10 relaxation (22 atoms, 80 k-points, spin-polarised, 4 steps): 12 min on 32 vCPUs (Intel Xeon).", "r²SCAN+rVV10 single point with band energies, 2 runs (11 atoms, 288 k-points, spin-polarised): 1.7 min (bands at 10 k-points) and 2.6 min (bands at 226 k-points) on 16 vCPUs (Intel Xeon).", "r²SCAN+rVV10 single point with density of states (11 atoms, 63 k-points, 504-point k-mesh for the density of states, spin-polarised): 90 s on 16 vCPUs (Intel Xeon).", "r²SCAN+rVV10+SOC single point with density of states (11 atoms, 63 k-points, 504-point k-mesh for the density of states): 6.1 min on 16 vCPUs (Intel Xeon).", "Together these used 26 vCPU-hours."]}}